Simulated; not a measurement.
{"formula": "SrRh6Bi4", "space_group": "P-6m2", "property": "optical response and colour of a metal", "method": {"name": "r²SCAN", "program": "dft", "known_error": "In our tests on 21 metals, its reflectance near 633 nm missed the measured one by 4 percentage points in the median, but by 19 to 28 in copper, TiN and AuAl₂, and in an earlier test by 38 in VN."}, "notes": ["The spectrum is that of independent particles, without local fields or spin–orbit coupling. The free electrons' damping isn't calculated, but taken as 0.1 eV. The transitions between bands are smeared by 0.1 eV, and their lifetimes, which would smooth peaks and dips, are left out.", "A reflectance is a flat surface's at normal incidence, and the colour is that of its mirror reflection in daylight. They and ε are means over polarisations. The film is free-standing and has that mean ε, and the sunlight is AM1.5G. The sphere is far smaller than the wavelength, and a value for a range is a mean over photon energy.", "The lowest plasmon is taken as the first energy at which ε₁ rises through zero with an ε₂ under 2, or under 5 if that zero is sharp. The strongest peak of energy loss can lie far higher. Over 8 eV ε₁ often grazes zero, so the plasmon can be many eV wide, and another zero could have counted. Its energy hasn't been tested against measurement."], "structure": {"cell": {"a": 7.799, "c": 4.172}, "sites": [["Sr", "1a", 0, 0, 0], ["Rh", "3j", 0.5377, 0.4623, 0], ["Rh", "3k", 0.2046, 0.7954, 0.5], ["Bi", "1c", "1/3", "2/3", 0], ["Bi", "3k", 0.8103, 0.1897, 0.5]], "relaxed_in": "r²SCAN", "starting_structure": "a calculated one from the Alexandria database"}, "values": {"unscreened_plasma_energy_of_free_electrons_eV": 2.81, "least_unscreened_plasma_energy_over_polarisations_eV": 2.69, "polarisation_of_plasmon_and_onset": "along c", "lowest_plasmon_eV": 14.8, "interband_onset_eV": null, "reflectance_percent": {"450 nm": 48, "550 nm": 54, "633 nm": 54, "650 nm": 54}, "permittivity_at_633_nm": {"ε1": 2.5, "ε2": 23}, "interband_ε2": {"0.5 eV": 42, "0.75 eV": 31, "1 eV": 33, "1.25 eV": 30, "1.5 eV": 26, "2 eV": 23, "3 eV": 13, "5 eV": 7.6}, "colour_CIELAB": {"L*": 78, "a*": -1, "b*": 5, "C*": 5}, "sunlight_absorbed_by_an_opaque_piece_percent": 46, "daylight_through_a_10_nm_film_percent": 23, "width_of_hyperbolic_range_eV": 0.0, "absorption_of_a_small_sphere_in_water_um2_per_um3": {"400 to 700 nm": 16, "700 to 1350 nm": 4.7}, "mean_interband_ε2_from_800_to_2500_nm": 31}, "ground_state": {"method": "r²SCAN", "program": "dft", "energy_above_hull_meV_per_atom": 62, "magnetic_order": "none"}, "notes_on_the_results": {"notes": ["The free electrons' plasma energy is 2.81 eV (2.7 across c and 3.0 along c). The plasmon is given for light polarised along c, where the crystal conducts best. That polarisation's ε₁ first rises through zero at 0.62 eV, but with an ε₂ of 26 that is too damped to count as a plasmon. The lowest zero that is sharp, or has little loss, is the plasmon at 14.80 eV.", "For light polarised along c, the ε₂ of the transitions between bands is already over 1 at 0.3 eV, the lowest energy that is looked at, so no onset is given. A clear window, in which it stays under 1 just above the plasmon, is looked for only where the plasmon lies under 5 eV.", "The absorption of a small sphere of it in water has no strong, clear peak between 0.5 and 5 eV, but rises to 56 μm² per μm³ by 5 eV. The sphere's plasmon needs ε₁ near −3.5 and a small ε₂.", "From 4.31 eV to 5.00 eV, ε₁ is negative for one polarisation and positive for another, and that is the widest of several such stretches. But to count as hyperbolic it has to be larger in size than ε₂ in both, and no such range is 0.05 eV wide. Within that stretch it comes nearest at 4.52 eV, where ε is 0.64 + 8.0i across c and −0.76 + 8.3i along c."]}, "run_times": {"this_property": ["r²SCAN single point with independent-particle optics (11 atoms, 396 k-points, 187 bands, k·p interpolation between the k-points): 2.4 min on 4 vCPUs (AMD EPYC)."]}}